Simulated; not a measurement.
{"material": "Ag(111) on InTaO₄(010) (wolframite structure)", "family": "metal films on oxides and halides", "design": {"metal": "Ag(111)", "substrate": "InTaO4(010)"}, "interface": "Ag(111) on InTaO₄(010) (wolframite structure)", "metal_structure": "fcc", "model": "A clean film on a clean face, at 0 K. It is strained to a common cell with at least six of its atoms to a layer, and never to a smaller one or a multiple of that, even where the two lattices match, so it usually meets the face at many different sites. The work of adhesion is the work to part them, or twice the metal's surface energy if that is less. The contact angle follows from it by the Young–Dupré equation.", "method": "r²SCAN+rVV10 with PAW at 450 eV, in the DFT code. The learned potential PET-MAD searched for the face's reconstruction and the film's placing, and DFT relaxed the lowest that it found, with the ceramic's lower half held and the film's outer layers rigid. There is no dipole correction. Each material's crystal and surface energy, and an insulator's band edges, were calculated once beforehand, and aren't among this design's timed runs.", "check_against_measurements": {"summary": "The work of adhesion was compared with published wetting, mostly read at second hand (Harding 1970, Ogino 1973, Li 1992, Gladkikh 2015, and others). Nearly all is of liquid drops, whose works were divided by 0.78, the median ratio of the liquids' measured tensions to the calculated surface energies. On 46 pairs, changes were 0.73 J/m² off, against 0.84 for predicting none, but changes of substrate alone were no better than predicting none, and Fe, Co and Ni on silica came out about 1 J/m² too low. So the least change is supported only for a change of metal. A single contact angle, fitted to all pairs, does better, at 0.60. Pairs that reacted in the laboratory were left out, though some are allowed here, such as Ti on MgO. The angle was not scored, and the height and the barrier are unchecked. Three pairs that were found later, on Y₂O₃ and BaTiO₃, were missed by 0.4 to 0.6 J/m², and leave those figures nearly as they are. Only 16 of the listed crystals were compared, so the rest are unchecked, as are films of Sb, Bi and compounds.", "properties": {"work of adhesion": {"bar": "missed, with an error in a change of 0.73 J/m² where at most 0.45 was allowed, and 73% of signs right where 80% were needed", "least_change_taken_as_resolved": "0.8 J/m²"}}, "failed": {"a work of adhesion's change between two substrates": "an error in a change of 0.68 J/m², against a bar of 0.45 and 0.60 for predicting no change"}}, "warnings": ["There is no Hubbard U, and no spin unless the metal is a magnet, so electrons that pass to the oxide's cations are poorly described."], "work_of_adhesion_J_per_m2": 1.01, "work_to_part_J_per_m2": 1.01, "work_to_part_before_sides_relax_J_per_m2": 1.24, "work_to_part_by_PET_MAD_J_per_m2": 0.62, "contact_angle_degrees": 100, "metal_surface_energy_J_per_m2": 1.24, "ceramic_surface_energy_mean_of_both_faces_J_per_m2": 1.17, "first_layer_above_highest_ceramic_atom_angstrom": 2.16, "first_layer_to_nearest_ceramic_atom": {"Ag–O": {"least_angstrom": 2.34, "mean_angstrom": 2.62}, "Ag–In": {"least_angstrom": 2.85, "mean_angstrom": 3.19}, "Ag–Ta": {"least_angstrom": 3.64, "mean_angstrom": 3.93}}, "in_the_top_angstrom_of_a_cell_of_the_bare_face": "2 O and 1 In", "area_angstrom2": 74.7, "film_principal_strains": [0.037, 0.0015], "angle_as_laid_between_film_shortest_in_plane_bond_and_face_shortest_repeat_degrees": 0.0, "k_mesh": [5, 2, 1], "electron_barrier_with_HSE06_edges_eV": 2.21, "ceramic_HSE06_gap_on_its_mesh_eV": 5.46, "barrier_range_over_the_middle_atoms_eV": 0.13, "barrier_definition": "The bulk's HSE06 conduction edge, lined up on the electrostatic potential at the slab's middle atoms, less the slab's r²SCAN+rVV10 Fermi level. The range is the span of those atoms' line-ups. That span is between single sites of a thin, relaxed slab, and isn't the mean's error. In 173 test designs the innermost atoms alone moved the mean by at most about 0.25 eV.", "bulk_HSE06_and_r2SCAN_edges_seconds_on_16_CPUs": 35, "crystals": ["InTaO₄ is indexed in P2/c, with a = 4.831 Å, b = 5.777 Å, c = 5.155 Å, β = 91.3°, as DFT relaxed it. It started from the Crystallography Open Database's entry 4329321, which PET-MAD relaxed first."], "structure_relaxed_by_PET_MAD": {"cell_angstrom": [[-5.155, 0.0, 0.0], [0.328, -14.489, 0.0], [0.0, 0.0, 30.481]], "elements": ["O", "O", "O", "O", "O", "O", "In", "In", "In", "Ta", "Ta", "Ta", "O", "O", "O", "O", "O", "O", "O", "O", "O", "O", "O", "O", "Ta", "Ta", "Ta", "In", "In", "In", "O", "O", "O", "O", "O", "O", "O", "O", "O", "O", "O", "O", "In", "In", "In", "Ta", "Ta", "Ta", "O", "O", "O", "O", "O", "O", "O", "O", "O", "O", "O", "O", "Ta", "Ta", "Ta", "In", "In", "In", "O", "O", "O", "O", "O", "O", "Ag", "Ag", "Ag", "Ag", "Ag", "Ag", "Ag", "Ag", "Ag", "Ag", "Ag", "Ag", "Ag", "Ag", "Ag", "Ag", "Ag", "Ag", "Ag", "Ag", "Ag", "Ag", "Ag", "Ag", "Ag", "Ag", "Ag", "Ag", "Ag", "Ag", "Ag", "Ag", "Ag", "Ag", "Ag", "Ag", "Ag", "Ag", "Ag", "Ag"], "positions_angstrom": [[-2.074, -8.403, 5.5], [-2.184, -3.574, 5.5], [-1.965, -13.233, 5.5], [-0.171, -6.083, 5.501], [-0.28, -1.253, 5.501], [-0.061, -10.913, 5.501], [-3.645, -9.658, 6.025], [-3.754, -4.828, 6.025], [-3.535, -14.488, 6.025], [-1.123, -7.243, 6.626], [-1.232, -2.413, 6.626], [-1.013, -12.073, 6.626], [-4.694, -8.306, 7.151], [-4.803, -3.476, 7.151], [-4.584, -13.135, 7.151], [-2.707, -6.182, 7.151], [-2.816, -1.352, 7.151], [-2.598, -11.011, 7.151], [-0.166, -6.201, 8.292], [-0.276, -1.372, 8.292], [-0.057, -11.031, 8.292], [-2.081, -8.287, 8.292], [-2.19, -3.458, 8.292], [-1.972, -13.117, 8.292], [-3.701, -7.245, 8.741], [-3.811, -2.415, 8.741], [-3.592, -12.075, 8.741], [-1.07, -9.66, 9.555], [-1.179, -4.83, 9.555], [-1.289, -0.0, 9.555], [-2.951, -5.992, 9.925], [-3.06, -1.162, 9.925], [-2.841, -10.822, 9.925], [-4.453, -8.497, 9.925], [-4.562, -3.668, 9.925], [-4.344, -13.327, 9.925], [-1.869, -8.506, 11.306], [-1.996, -3.662, 11.293], [-1.758, -13.329, 11.309], [-0.368, -5.997, 11.3], [-0.493, -1.154, 11.307], [-0.266, -10.824, 11.308], [-3.644, -9.673, 11.622], [-3.756, -4.83, 11.627], [-3.867, 0.009, 11.619], [-1.108, -7.257, 12.482], [-1.259, -2.403, 12.48], [-1.009, -12.079, 12.502], [-4.615, -8.287, 12.917], [-4.795, -3.465, 12.901], [-4.522, -13.111, 12.91], [-2.734, -6.201, 12.911], [-2.911, -1.379, 12.915], [-2.645, -11.04, 12.908], [-0.153, -6.202, 14.096], [-0.33, -1.357, 14.117], [-0.063, -11.008, 14.119], [-2.043, -8.307, 14.113], [-2.224, -3.475, 14.078], [-1.948, -13.152, 14.119], [-3.673, -7.254, 14.504], [-3.853, -2.412, 14.495], [-3.581, -12.079, 14.502], [-1.051, -9.655, 15.391], [-1.19, -4.83, 15.257], [-0.973, -14.499, 15.427], [-2.845, -6.062, 15.719], [-3.035, -1.319, 15.78], [-2.751, -10.914, 15.72], [-4.482, -8.383, 15.772], [-4.682, -3.624, 15.69], [-4.398, -13.236, 15.733], [-7.497, -5.385, 17.971], [-4.979, -3.937, 17.978], [-7.411, -8.31, 17.966], [-4.92, -6.833, 17.93], [-7.349, -11.178, 17.975], [-4.845, -9.732, 17.971], [-7.288, -14.071, 18.012], [-4.764, -12.625, 17.964], [-7.239, -16.977, 17.908], [-4.745, -15.508, 17.958], [-4.049, -5.358, 20.271], [-6.667, -3.902, 20.257], [-3.964, -8.246, 20.282], [-6.581, -6.803, 20.289], [-3.905, -11.154, 20.267], [-6.518, -9.705, 20.304], [-3.842, -14.048, 20.296], [-6.448, -12.589, 20.292], [-3.771, -16.945, 20.263], [-6.388, -15.515, 20.31], [-5.728, -5.328, 22.628], [-3.183, -3.88, 22.628], [-5.662, -8.226, 22.628], [-3.118, -6.777, 22.628], [-5.596, -11.124, 22.628], [-3.052, -9.675, 22.628], [-5.531, -14.022, 22.628], [-2.986, -12.573, 22.628], [-5.465, -16.92, 22.628], [-2.921, -15.471, 22.628], [-7.446, -5.328, 24.981], [-4.902, -3.88, 24.981], [-7.38, -8.226, 24.981], [-4.836, -6.777, 24.981], [-7.315, -11.124, 24.981], [-4.77, -9.675, 24.981], [-7.249, -14.022, 24.981], [-4.705, -12.573, 24.981], [-7.184, -16.92, 24.981], [-4.639, -15.471, 24.981]]}, "structure_relaxed_by_DFT": {"cell_angstrom": [[-5.155, 0.0, 0.0], [0.328, -14.489, 0.0], [0.0, 0.0, 30.481]], "elements": ["O", "O", "O", "O", "O", "O", "In", "In", "In", "Ta", "Ta", "Ta", "O", "O", "O", "O", "O", "O", "O", "O", "O", "O", "O", "O", "Ta", "Ta", "Ta", "In", "In", "In", "O", "O", "O", "O", "O", "O", "O", "O", "O", "O", "O", "O", "In", "In", "In", "Ta", "Ta", "Ta", "O", "O", "O", "O", "O", "O", "O", "O", "O", "O", "O", "O", "Ta", "Ta", "Ta", "In", "In", "In", "O", "O", "O", "O", "O", "O", "Ag", "Ag", "Ag", "Ag", "Ag", "Ag", "Ag", "Ag", "Ag", "Ag", "Ag", "Ag", "Ag", "Ag", "Ag", "Ag", "Ag", "Ag", "Ag", "Ag", "Ag", "Ag", "Ag", "Ag", "Ag", "Ag", "Ag", "Ag", "Ag", "Ag", "Ag", "Ag", "Ag", "Ag", "Ag", "Ag", "Ag", "Ag", "Ag", "Ag"], "positions_angstrom": [[-2.074, -8.403, 5.5], [-2.184, -3.574, 5.5], [-1.965, -13.233, 5.5], [-0.171, -6.083, 5.501], [-0.28, -1.253, 5.501], [-0.061, -10.913, 5.501], [-3.645, -9.658, 6.025], [-3.754, -4.828, 6.025], [-3.535, -14.488, 6.025], [-1.123, -7.243, 6.626], [-1.232, -2.413, 6.626], [-1.013, -12.073, 6.626], [-4.694, -8.306, 7.151], [-4.803, -3.476, 7.151], [-4.584, -13.135, 7.151], [-2.707, -6.182, 7.151], [-2.816, -1.352, 7.151], [-2.598, -11.011, 7.151], [-0.166, -6.201, 8.292], [-0.276, -1.372, 8.292], [-0.057, -11.031, 8.292], [-2.081, -8.287, 8.292], [-2.19, -3.458, 8.292], [-1.972, -13.117, 8.292], [-3.701, -7.245, 8.741], [-3.811, -2.415, 8.741], [-3.592, -12.075, 8.741], [-1.07, -9.66, 9.555], [-1.179, -4.83, 9.555], [-1.289, -0.0, 9.555], [-2.951, -5.992, 9.925], [-3.06, -1.162, 9.925], [-2.841, -10.822, 9.925], [-4.453, -8.497, 9.925], [-4.562, -3.668, 9.925], [-4.344, -13.327, 9.925], [-1.871, -8.5, 11.284], [-1.994, -3.656, 11.276], [-1.762, -13.323, 11.292], [-0.365, -6.0, 11.276], [-0.489, -1.157, 11.287], [-0.267, -10.826, 11.291], [-3.646, -9.67, 11.637], [-3.757, -4.828, 11.641], [-3.867, 0.01, 11.637], [-1.109, -7.254, 12.476], [-1.251, -2.404, 12.479], [-1.014, -12.075, 12.501], [-4.625, -8.285, 12.903], [-4.788, -3.456, 12.886], [-4.532, -13.107, 12.899], [-2.728, -6.198, 12.892], [-2.892, -1.372, 12.908], [-2.647, -11.039, 12.895], [-0.154, -6.185, 14.066], [-0.318, -1.347, 14.096], [-0.076, -11.001, 14.106], [-2.045, -8.307, 14.09], [-2.208, -3.474, 14.067], [-1.949, -13.145, 14.106], [-3.677, -7.245, 14.495], [-3.841, -2.409, 14.494], [-3.589, -12.072, 14.5], [-1.06, -9.641, 15.403], [-1.184, -4.833, 15.279], [-0.972, -14.499, 15.422], [-2.858, -6.055, 15.698], [-3.041, -1.31, 15.778], [-2.786, -10.887, 15.703], [-4.481, -8.361, 15.763], [-4.662, -3.621, 15.673], [-4.386, -13.245, 15.718], [-7.503, -5.402, 17.966], [-4.996, -3.954, 17.966], [-7.41, -8.325, 17.919], [-4.927, -6.845, 17.884], [-7.347, -11.199, 17.957], [-4.844, -9.756, 17.96], [-7.305, -14.08, 17.987], [-4.78, -12.635, 17.948], [-7.239, -17.0, 17.888], [-4.752, -15.525, 17.912], [-4.054, -5.38, 20.23], [-6.678, -3.909, 20.222], [-3.954, -8.25, 20.223], [-6.579, -6.824, 20.235], [-3.907, -11.171, 20.231], [-6.522, -9.715, 20.249], [-3.84, -14.063, 20.245], [-6.456, -12.603, 20.25], [-3.773, -16.947, 20.212], [-6.386, -15.53, 20.248], [-5.725, -5.322, 22.543], [-3.18, -3.873, 22.543], [-5.659, -8.22, 22.543], [-3.114, -6.771, 22.543], [-5.593, -11.118, 22.543], [-3.049, -9.669, 22.543], [-5.528, -14.016, 22.543], [-2.983, -12.567, 22.543], [-5.462, -16.914, 22.543], [-2.917, -15.465, 22.543], [-7.443, -5.322, 24.896], [-4.898, -3.873, 24.896], [-7.377, -8.22, 24.896], [-4.833, -6.771, 24.896], [-7.312, -11.118, 24.896], [-4.767, -9.669, 24.896], [-7.246, -14.016, 24.896], [-4.701, -12.567, 24.896], [-7.18, -16.914, 24.896], [-4.636, -15.465, 24.896]]}, "run_times": ["search of a film's placings with PET-MAD (112 atoms): 76 s on 16 vCPUs (AMD EPYC).", "r²SCAN+rVV10 relaxation of a slab, 5 runs (40 to 112 atoms): 54 to 284 s each on 16 vCPUs (AMD EPYC, Intel Xeon).", "r²SCAN+rVV10 levels of a slab (112 atoms): 98 s on 16 vCPUs (AMD EPYC)."]}